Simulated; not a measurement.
{"formula": "K2CrHf2S6", "space_group": "C2/m", "property": "electric field gradients and quadrupole couplings", "method": {"name": "r²SCAN", "program": "dft", "known_error": "In our tests on 74 crystals, none a known magnet or with a U, 83 quadrupole couplings lay typically 10% from the measured ones, but small ones can be far off, and in four salts with nearly degenerate d orbitals Fe's Mössbauer splittings were mostly 1.6 to 3 times too large."}, "notes": ["The gradients are for atoms at rest. Vzz is the tensor's principal value of largest size. A coupling is the size of eQVzz/h, for the isotope's tabulated quadrupole moment Q (Stone, IAEA, INDC(NDS)-0833, 2021). A site's number counts its element's sites in the structure's order.", "Spin–orbit coupling is left out, which can move the gradients at and beside Hf. In our tests it moved some heavy elements' by next to nothing, and Bi's in Bi₂Se₃ by over half.", "The gradients are those of the magnetic state, whose order, uneven filling of the orbitals or slight distortion can give a site a gradient or an asymmetry that the structure's symmetry forbids. Where it makes a site's atoms differ, the largest is given. An NQR line leaves out the hyperfine field of that order, which would split it.", "The remaining notes are on the crystal's structure and ground state.", "r²SCAN can choose the wrong magnetic order, or give one to a crystal that really has none."], "caution": "Some of these results are doubtful; see the notes after them.", "structure": {"cell": {"a": 6.371, "b": 11.167, "c": 7.765, "beta": 105.42}, "sites": [["K", "4g", 0, 0.1614, 0], ["Cr", "2c", 0, 0, 0.5], ["Hf", "4h", 0, 0.33, 0.5], ["S", "4i", 0.2673, 0, 0.3194], ["S", "8j", 0.2369, 0.1699, 0.6929]], "relaxed_in": "r²SCAN", "starting_structure": "a calculated one from the Alexandria database"}, "values": {"sites": {"K": {"Vzz_1e21_V_per_m2": -2.53, "asymmetry": 0.13, "Vzz_axis": "at 43° to its shortest bond (to S)", "isotope": "39K", "quadrupole_coupling_size_MHz": 3.69, "highest_NQR_line_MHz": 1.85}, "Cr": {"Vzz_1e21_V_per_m2": 7.09, "asymmetry": 0.3, "isotope": "53Cr", "quadrupole_coupling_size_MHz": 25.7, "highest_NQR_line_MHz": 13.0}, "Hf": {"Vzz_1e21_V_per_m2": -6.05, "asymmetry": 0.19, "isotope": "177Hf", "quadrupole_coupling_size_MHz": 493, "highest_NQR_line_MHz": 105}, "S1": {"Vzz_1e21_V_per_m2": 2.41, "asymmetry": 0.25, "isotope": "33S", "quadrupole_coupling_size_MHz": 4.04, "highest_NQR_line_MHz": 2.04}, "S2": {"Vzz_1e21_V_per_m2": 1.34, "asymmetry": 0.89, "isotope": "33S", "quadrupole_coupling_size_MHz": 2.24, "highest_NQR_line_MHz": 1.26}}}, "ground_state": {"method": "r²SCAN", "program": "dft", "energy_above_hull_meV_per_atom": 0, "magnetic_order": "antiferromagnetic"}, "notes_on_the_results": {"notes": ["Where the asymmetry is near 1, Vzz's sign and axis say little.", "The remaining notes are on the crystal's structure and ground state.", "Without a U, the gap in r²SCAN of a compound with moments on an open d shell can be several times too narrow."]}, "run_times": {"this_property": ["r²SCAN single point with electric field gradients (22 atoms, 80 k-points, spin-polarised): 2.1 min on 16 vCPUs (Intel Xeon)."]}}